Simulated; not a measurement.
{"formula": "Cs6Ni5F16", "space_group": "Cmce", "property": "Bader charges", "method": {"name": "r²SCAN+U (U = 2.4 eV on Ni), with Bader's analysis of the density", "program": "our DFT code", "known_error": "In our tests on over 100 crystals, our DFT code's and VASP's mean charges of an element differed by 0.01 e in the median, and by about 0.3 e at most, in perchlorates, where our DFT code's match a calculation with all the electrons."}, "notes": ["A Bader charge is not an oxidation state: in a salt it's usually smaller, and in an alloy it also counts how the atoms share the space.", "Our own script averages the atoms' charges, and gives any maximum of the density on a bond between two like atoms of a non-metal or metalloid to those atoms.", "The remaining notes are on the crystal's structure and ground state.", "In our tests on five chlorides and bromides, the gap in r²SCAN with a U was up to 1.5 eV too narrow. We have tested no fluoride, whose gap may be several eV too narrow.", "r²SCAN+U can choose the wrong magnetic order, or give one to a crystal that really has none."], "values": {"mean_charges_e": {"Cs": 0.93, "Ni": 1.45, "F": -0.8}, "mean_basin_volumes_Å3": {"Cs": 33.9, "Ni": 8.8, "F": 14.6}}, "structure": {"cell": {"a": 6.186, "b": 14.548, "c": 21.438}, "sites": [["Cs", "8f", 0, 0.0753, 0.322], ["Cs", "8f", 0, 0.1273, 0.8366], ["Cs", "8f", 0, 0.1473, 0.5202], ["Ni", "4a", 0, 0, 0], ["Ni", "8f", 0, 0.1206, 0.0915], ["Ni", "8f", 0, 0.2379, 0.1886], ["F", "8e", 0.25, 0.2339, 0.25], ["F", "8f", 0, 0.0955, 0.1832], ["F", "8f", 0, 0.129, 0.6843], ["F", "8f", 0, 0.139, 0.998], ["F", "16g", 0.2121, 0.2184, 0.1146], ["F", "16g", 0.2147, 0.0204, 0.0687]], "relaxed_in": "r²SCAN+U (U = 2.4 eV on Ni)", "starting_structure": "a calculated one from the Materials Cloud three-dimensional crystals database, as copied in the data set Massive Atomic Diversity"}, "ground_state": {"method": "r²SCAN+U", "program": "our DFT code", "energy_above_hull_meV_per_atom": 3, "magnetic_order": "antiferromagnetic"}, "run_times": {"this_property": ["Our DFT code, r²SCAN+U single point with Bader charges (54 atoms, 40 k-points, spin-polarised): 3.1 min on 16 vCPUs (AMD EPYC)."]}}